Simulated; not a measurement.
{"formula": "Sc2Co5GaB2", "space_group": "P4/mbm", "property": "altermagnetism and spin splitting", "method": {"name": "r²SCAN", "program": "dft", "known_error": "Its classing of a given order agreed with a second analysis for all 137 antiferromagnets in our tests, so it is as sure as the calculated order and structure."}, "notes": ["The remaining notes are on the crystal's structure and ground state.", "r²SCAN can give a metal moments that are too large, or that the real one lacks, and can choose the wrong order."], "values": {"is_altermagnet": false, "largest_spin_moment_within_a_sphere_μB": 0.55, "best_other_order_less_best_altermagnet_meV_per_magnetic_atom": null}, "structure": {"cell": {"a": 8.716, "c": 2.917}, "sites": [["Sc", "4g", 0.1763, 0.6763, 0], ["Co", "2c", 0, 0.5, 0.5], ["Co", "8j", 0.0691, 0.2223, 0.5], ["Ga", "2a", 0, 0, 0], ["B", "4g", 0.3794, 0.8794, 0]], "relaxed_in": "r²SCAN", "starting_structure": "a calculated one from the Alexandria database"}, "ground_state": {"method": "r²SCAN", "program": "dft", "energy_above_hull_meV_per_atom": 0, "magnetic_order": "antiferromagnetic"}, "notes_on_the_results": {"notes": ["In the calculated order, spins are opposed in 3/4 of the Co1–Co2 pairs at 2.49 Å and in half of the Co2–Co2 pairs at 2.57 Å. An element's sites are numbered as they come in the structure. The real crystal's pattern can be another.", "It isn't an altermagnet, since no symmetry takes one spin's atoms to the other's, though its moments cancel. Of the orders that were searched, the best altermagnet lies within 4 meV per Co of it, which is too close to rank. That compares the best order of each sort on the structure and k-points of the search's rougher runs, and so leaves out what each gains by relaxing."]}}